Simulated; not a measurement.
{"formula": "Ag2CdSiTe3Se", "space_group": "Cm", "property": "a calculation that gave no result", "of": {"calculation": "a switching path"}, "method": {"name": "a switching path, for the crystal as relaxed in r²SCAN+rVV10", "program": "The DFT code for the ground state"}, "notes": ["The remaining notes are on the crystal's structure and ground state.", "r²SCAN+rVV10 puts Cu's and Ag's filled d levels too high, so such a compound's gap is typically 0.6 to 1.1 eV too narrow, and can close.", "With spin–orbit coupling a gap in r²SCAN+rVV10 is usually too narrow, so it needn't be nearer the real one than the gap without."], "structure": {"cell": {"a": 8.649, "b": 8.768, "c": 7.509, "beta": 124.24}, "sites": [["Ag", "4b", 0, 0.2339, 0], ["Cd", "2a", 0.508, 0, 0.4807], ["Si", "2a", 0.0165, 0, 0.4788], ["Te", "2a", 0.6615, 0, 0.2288], ["Te", "4b", 0.1205, 0.2275, 0.7269], ["Se", "2a", 0.1258, 0, 0.262]], "relaxed_in": "r²SCAN+rVV10", "starting_structure": "a calculated one from the Open Quantum Materials Database"}, "ground_state": {"method": "r²SCAN+rVV10", "program": "dft", "energy_above_hull_meV_per_atom": 41, "magnetic_order": "none"}, "notes_on_the_results": {"notes": ["The polarisation would be the change from a reference, a non-polar structure halfway to the reversed crystal, and each one that DFT was given couldn't be relaxed, or changed too far as it relaxed. The search found only far references, which take a large shear, or a shift of over 1.2 Å for some atom or 0.56 Å as a root mean square. A real crystal may well not switch by so long a route. Of two far references that were found, DFT was given only the one that a learned potential, PET-OMat, chose after relaxing each itself. No value here is the potential's."]}, "run_times": {"this_calculation": ["The learned potential PET-OMat, screening of polarisation-switching paths (8 atoms, 2 paths): 16 s on 4 vCPUs (AMD EPYC).", "r²SCAN+rVV10 relaxation, 3 runs (8 atoms): from 25 s (210 k-points, 10 steps) to 69 s (96 k-points, 24 steps) on 16 vCPUs, summing to 2.4 min.", "r²SCAN+rVV10 single point (8 atoms, 480 k-points): 33 s on 16 vCPUs (Intel Xeon).", "Together these used 49 vCPU-minutes."]}}